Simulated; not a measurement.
{"property": "core-level binding energies and their shifts (XPS)", "surface": "Ir(111), with a quarter layer of O in fcc hollows (2×2)", "species": "AlEt3 (triethylaluminium), adsorbed whole. Its Al is bonded to 1 O of the surface; 3 of its H are each bonded to 1 Ir of the surface.", "structure_from": "r²SCAN+rVV10 in our DFT code relaxed it, after a search with a learned potential. It's the lowest structure found in which the adsorbate stays whole, but the search also met a lower product of a reaction. In that functional it lies at -2.41 eV from the clean slab and the free adsorbate.", "series": ["Core levels after adsorption of compounds of Al on Ir(111), with a quarter layer of O in fcc hollows (2×2), changing the ligands", "Core levels after adsorption of AlEt3 on metals with adsorbed O, changing the metal, with its usual cover of O"], "slab": "The slab was cut from the bulk crystal, with 4 atomic layers. The lowest 2 are held at the bulk's places. Here its cell has 64 Ir, 4 O, Al, 6 C and 15 H in all, on 1.02 nm², which makes 0.98 of the added species per nm².", "definition": "A binding energy is the energy that takes one electron out of that atom's core shell, with the other electrons relaxed and the nuclei held, as in the main line of an X-ray photoelectron spectrum (XPS). It counts from the Fermi level. For a shift from a gas, the clean face's work function is added. A shift is this line less the other, so that a positive one is a higher binding energy. Its initial-state part is the change in the depth of the shell's Kohn–Sham level without a hole, and its final-state part is the rest, which is negative where the hole is better screened. Satellites, multiplets and vibrations are left out.", "method": "Plane-wave PAW DFT in VASP 6.6.1, in r²SCAN, RPBE and PBEsol, all on that one structure, with a cutoff of 450 eV, real-space projectors, Gaussian smearing of 0.15 eV, a shifted 3×3 mesh, and the Coulomb kernel cut off across the vacuum. The PAW files are Ir, O, Al_GW, C and H. Each energy is the difference of two self-consistent total energies, with and without the hole (ΔSCF). The hole is spherical and has no spin, and the rest of the core is frozen. The runs have no spin. The electron goes to the Fermi level. Our own classical correction, for a charge and its mirror image with the calculated dipole, takes out the repulsion of the hole's periodic images. Charges are Bader's, from critic2, and count the hole's own. They're only a rough guide to a shift, since a hole makes its atom's basin swell, and the border between two atoms of one element moves easily. So a species' gain of Bader electrons overstates what the hole draws from the slab, most of all where its atom is bonded to the surface. A bond here is a distance within about 0.4 Å of the sum of two covalent radii.", "scale": "The calculation gives only differences, so each functional is made to match one measured line of each element, which no shift depends on: Al 2p3/2 at 72.7 eV from the Fermi level in aluminium (as given by Preobrajenski et al., 2021); C 1s at 290.84 eV in CH4 gas (as given by Wang and Chong, 2025); O 1s at 539.9 eV in H2O gas (as given by Ozaki et al., 2016); Ir 4f7/2 at 60.8 eV from the Fermi level in iridium (as given by the X-Ray Data Booklet).", "known_errors": "Our lab check was on faces of metals, clean and with atoms or small molecules. r²SCAN missed 19 measured shifts of the substrate's own top atoms by 0.07 eV on average, or 20% of their mean size (RPBE by 0.06 eV and PBEsol by 0.06 eV), and by 0.1 at most, and had the right sign in 15 of the 15 of 0.2 eV or more. It missed 34 binding energies by 0.20 eV on average, or 0.05% (RPBE by 0.26 eV and PBEsol by 0.27 eV), and by 0.7 at most. In a change of those from one species or surface to another it missed by 0.29 eV, or 23% of the changes' mean size. That met our own marks. It had no case like this one, with such a species on this sort of substrate, so these values' errors may be larger. The scale of Al is set in a metallic crystal, and carries over to other materials less well. On such scales r²SCAN's binding energies of gases were off from measurements by -0.1 to +0.1 eV for Sn, -1.2 to -0.3 eV for Ti, -1.1 to -0.3 eV for Cr, +0.3 to +0.4 eV for Fe and +0.2 to +0.9 eV for Co (at most 0.3%), and no other element was tested. A distance between such a line and another element's has that error too, and shifts between like compounds should be surer. On the molecules by which we chose the PAW files, r²SCAN's shifts differed on average from those of all-electron PySCF, whose whole core relaxes, by 0.15 eV for Al (6%; 6 molecules; 0.09 eV in the final-state part alone), 0.05 eV for C (1%; 10 molecules; 0.03 eV in the final-state part alone) and 0.03 eV for O (2%; 8 molecules; 0.05 eV in the final-state part alone). No all-electron calculation has tested the frozen core of Ir. In tests on Al, Cu or Ru, a line moved by 0.02 eV on average and 0.07 at most with the holes twice as far apart, at the same coverage (6 holes, in PBEsol); by 0.01 eV on average and 0.02 at most with a finer k-mesh (6 holes, in PBEsol); by 0.04 eV on average and 0.14 at most with a cutoff of 600 eV and exact projectors (6 holes, in r²SCAN). At the top of a tall species the holes' distance moved one by 0.11 eV. No thicker slab of a metal was tested. No shift of a surface species from a free molecule was checked against measurements, and such a one also has the error of the face's vacuum level. The lines are for this coverage, and include the field of the species in the other cells. In three PBEsol tests outside metals, a quarter of the coverage moved a line by 0.14 to 0.37 eV, or 14 to 27% of the species' change to the vacuum level. A line also depends on its structure: bonds 0.02 Å shorter moved one molecule's Hf 4f by 0.22 eV.", "substrate": {"about": "Its own lines are of a hole in a supercell of 64 atoms of the bulk crystal, at the slab's calculated lattice. The scales' crystals have lattices of their own, so even a pure metal's line can differ a little from the one that sets its scale.", "binding_energy_eV": {"Ir 4f7/2": {"r²SCAN": 60.81, "RPBE": 60.81, "PBEsol": 60.81}}, "clean_face's_work_function_eV": {"r²SCAN": 5.71, "RPBE": 5.47, "PBEsol": 5.73}, "work_function_with_the_species_in_r²SCAN_eV": 4.94}, "lines": [{"line": "Al 2p3/2", "atom": "Al1", "which_is": "Al in AlEt3, bonded to 3 C, and to O of the surface", "atoms_like_it_with_itself": 1, "bond_lengths_ang": {"C": [2.0, 2.0, 2.0], "surface O": [1.86]}, "height_over_the_clean_face's_outermost_heavy_atom_ang": 1.9, "binding_energy_eV": {"r²SCAN": 71.52, "RPBE": 71.62, "PBEsol": 71.55}, "shifts": [{"from": "free AlEt3's Al bonded to 3 C", "eV": {"r²SCAN": -1.67, "RPBE": -1.75, "PBEsol": -1.59}, "initial-state_part_in_r²SCAN_eV": 0.52, "final-state_part_in_r²SCAN_eV": -2.19}], "in_r²SCAN": {"bader_charge_without_and_with_the_hole_e": [2.31, 2.4], "species'_gain_of_bader_electrons_with_the_hole": 0.53, "correction_for_the_hole's_images_already_included_eV": -0.05}}, {"line": "C 1s", "atom": "C2", "which_is": "C in AlEt3, bonded to 2 H, C and Al", "atoms_like_it_with_itself": 3, "bond_lengths_ang": {"H": [1.1, 1.1], "C": [1.51], "Al": [2.0]}, "height_over_the_clean_face's_outermost_heavy_atom_ang": 2.4, "binding_energy_eV": {"r²SCAN": 282.54, "RPBE": 282.66, "PBEsol": 282.72}, "shifts": [{"from": "free AlEt3's C bonded to 2 H, C and Al", "eV": {"r²SCAN": -1.11, "RPBE": -1.2, "PBEsol": -1.03}, "initial-state_part_in_r²SCAN_eV": 0.86, "final-state_part_in_r²SCAN_eV": -1.97}], "in_r²SCAN": {"bader_charge_without_and_with_the_hole_e": [-0.59, -1.31], "species'_gain_of_bader_electrons_with_the_hole": 0.47, "correction_for_the_hole's_images_already_included_eV": -0.1}}, {"line": "C 1s", "atom": "C3", "which_is": "C in AlEt3, bonded to 3 H and C", "atoms_like_it_with_itself": 3, "bond_lengths_ang": {"H": [1.09, 1.09, 1.15], "C": [1.51]}, "height_over_the_clean_face's_outermost_heavy_atom_ang": 1.8, "binding_energy_eV": {"r²SCAN": 283.31, "RPBE": 283.37, "PBEsol": 283.37}, "shifts": [{"from": "free AlEt3's C bonded to 3 H and C", "eV": {"r²SCAN": -1.32, "RPBE": -1.46, "PBEsol": -1.27}, "initial-state_part_in_r²SCAN_eV": 1.64, "final-state_part_in_r²SCAN_eV": -2.96}], "in_r²SCAN": {"bader_charge_without_and_with_the_hole_e": [0.01, -1.1], "species'_gain_of_bader_electrons_with_the_hole": 0.5, "correction_for_the_hole's_images_already_included_eV": -0.03}}, {"line": "O 1s", "atom": "O4", "which_is": "surface O bonded to 3 Ir, and to Al of the species", "atoms_like_it_with_itself": 1, "bond_lengths_ang": {"Ir": [2.1, 2.1, 2.1], "species Al": [1.86]}, "height_over_the_clean_face's_outermost_heavy_atom_ang": 0.1, "binding_energy_eV": {"r²SCAN": 530.57, "RPBE": 530.66, "PBEsol": 530.91}, "in_r²SCAN": {"bader_charge_without_and_with_the_hole_e": [-1.11, -0.79], "correction_for_the_hole's_images_already_included_eV": 0.0}}, {"line": "Ir 4f7/2", "atom": "Ir5", "which_is": "surface Ir bonded to H and 9 Ir", "atoms_like_it_with_itself": 3, "bond_lengths_ang": {"H": [1.93], "Ir": "2.70 to 2.73"}, "height_over_the_clean_face's_outermost_heavy_atom_ang": -1.2, "binding_energy_eV": {"r²SCAN": 60.25, "RPBE": 60.26, "PBEsol": 60.28}, "shifts": [{"from": "the substrate's own line", "eV": {"r²SCAN": -0.56, "RPBE": -0.55, "PBEsol": -0.53}, "initial-state_part_in_r²SCAN_eV": -0.56, "final-state_part_in_r²SCAN_eV": 0.0}], "in_r²SCAN": {"bader_charge_without_and_with_the_hole_e": [-0.02, -0.18], "correction_for_the_hole's_images_already_included_eV": 0.0}}], "agreement_of_the_functionals": {"shifts_whose_sign_they_agree_on": 4, "shifts_whose_sign_they_disagree_on": 0, "their_mean_span": "0.14 eV, or 12% of the shifts' mean size"}, "clean_face's_top_atoms'_binding_energies_in_r²SCAN_eV": ["O bonded to 3 Ir, 0.0 Å deep: 530.22", "Ir bonded to O and 9 Ir, 1.2 Å deep: 60.71", "Ir bonded to 9 Ir, 1.3 Å deep: 60.08", "Ir bonded to 12 Ir, 3.4 Å deep: 60.88"], "structure": {"about": "In Å, with z along the outward normal. The atoms with lines are numbered, and the rest of the species and the slab's nearest atoms follow.", "cell_ang": [[10.844, 0.0, 0.0], [-5.422, 9.391, 0.0], [0.0, 0.0, 22.0]], "atoms": ["Al1 0.00 0.00 0.00", "C2 1.17 -1.56 0.47", "C3 -2.68 -1.41 -0.12", "O4 0.00 0.00 -1.86", "Ir5 0.00 3.12 -3.17", "C -1.93 -0.24 0.47", "H -3.77 -1.37 -0.05", "H -2.48 -1.47 -1.25", "H -2.32 -2.38 0.24", "H -1.95 -0.34 1.56", "H -2.47 0.69 0.24", "C 2.56 -1.62 -0.12", "H 3.23 -0.83 0.23", "H 3.06 -2.58 -0.04", "H 2.51 -1.43 -1.25", "H 0.63 -2.49 0.25", "H 1.27 -1.51 1.57", "C 0.11 3.02 -0.12", "C 0.76 1.79 0.47", "H -0.04 2.88 -1.25", "H -0.90 3.20 0.24", "H 0.70 3.94 -0.05", "H 0.68 1.85 1.56", "H 1.84 1.80 0.24", "Ir -2.70 -1.56 -3.17", "Ir 2.70 -1.56 -3.17", "Ir -1.42 0.82 -3.17", "Ir 0.00 -1.64 -3.17", "Ir 1.42 0.82 -3.17", "Ir 1.35 3.91 -5.37", "Ir 0.00 1.57 -5.37", "Ir -1.35 3.91 -5.37", "Ir 1.30 5.51 -3.13", "Ir -2.72 3.07 -3.13", "Ir -1.30 5.51 -3.13", "Ir 2.72 3.08 -3.13", "O 2.71 4.70 -1.90", "O -5.42 0.00 -1.90", "O 2.71 -4.70 -1.90", "Ir 4.02 0.82 -3.12", "Ir -1.30 -3.90 -3.13", "Ir 1.30 -3.90 -3.12", "Ir -4.03 0.82 -3.13", "Ir 0.00 7.76 -3.12"]}, "run_times": ["the ground state of a slab in VASP, in PBEsol and then RPBE and then r²SCAN (90 atoms): 4,219 s on 16 vCPUs (AMD EPYC).", "a core hole of a slab in VASP, in PBEsol and then RPBE and then r²SCAN, 5 runs (90 atoms): 1,987 to 3,829 s each on 16 vCPUs (AMD EPYC, Intel Xeon)."]}